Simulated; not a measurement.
{"film": "amorphous In–Ga–Zn oxide (In:Ga:Zn = 2:1:2)", "defect": "one added H", "method": "Plane-wave PAW DFT in VASP 6.6.1, with the potentials In_d, Ga_d_GW, Zn, O and H, at 450 eV, in a periodic amorphous cell of about 72 metal atoms, made self-consistent at the one k-point (¼, ¼, ¼). Each run begins with a rough one in PBEsol, which in a charged cell gives a BRMIX warning, as it starts from neutral atoms. Every run is a single point at a structure that r²SCAN relaxed in our DFT code, in a cell that a learned potential had quenched. A defect's structure is a minimum from a search about one site. It needn't be the lowest there, nor its charge the stable one. The cell has one defect for about 100 O, and a uniform background cancels any charge. Its O are matched to the perfect film's by the least movement, which also names any vacant site, and a distance from the defect is from the nearest of that site and its H. r²SCAN and LAK are meta-GGAs, and HSE06 is a screened hybrid. A shift is a core electron's binding energy, as XPS sees it, less its element's mean in the perfect cell. An initial-state shift has no hole, and is that of the depth of r²SCAN's 1s level, for the metals too. A shift with the hole comes from the cost in total energy of taking an electron from one atom's O 1s, In 3d, Ga 2p or Zn 2p shell and out of the cell, while the valence electrons relax, without spin, and the atoms and the other core electrons are held. That cost less the 1s level's depth is set against its mean over eight O, or two atoms of that metal, drawn at random from the perfect cell, and the difference is added to the initial-state shift. A defect's cell is aligned with the perfect one on the levels of the half of the atoms that lie furthest from the defect. The atoms described are any hydroxyl's O, the nearest metal to any H on metal and, where electrons are trapped, the nearby metal or pair of metals whose spheres gain most s electrons in r²SCAN. Beside an H, those must also match the metals that hold the electrons in our DFT code. If that leaves no O or no metal, the most changed one is added, which is that within 4 Å whose 1s level the defect moves most, up or down. In, Ga and Zn count as bonded to O within 2.65, 2.35 and 2.5 Å, and to H within 2.45, 2.2 and 2.25, and H to O within 1.3.", "film's_making": "The film is modelled by 7 cubic, periodic and stoichiometric cells of 161 atoms, with no surface and no hydrogen of their own. A learned potential cooled each from a melt, at 10 K/ps from 1,900 to 700 K, at no pressure. 1 more of this film's cells was dropped for beginning to crystallise. r²SCAN relaxed the cells to zero pressure, though a cube keeps a shear stress of about 1 GPa, and aged them: it put a vacancy (neutral, and +2) or a proton at each O, or a hydride beside each metal atom, relaxed, undid that and relaxed again, and kept any form that was over 0.04 eV lower with no O–O or metal–metal bond. A wider search can still find lower ones. A sputtered or ALD film isn't made so, and its structure may differ.", "known_errors": "An initial-state shift can have the wrong sign beside a defect: in our first 450 or so defects, r²SCAN's hole added 0.4 to 1.0 eV at a hydroxyl, and took 0.3 to 1.0 eV from a metal with trapped electrons, 0.2 ± 0.1 from a hydride's metal and 0.1 ± 0.2 from an O beside a vacancy. Beside a charged defect that was alone, with no free carriers, the shifts would be roughly 0.2 eV higher for each positive charge and lower for each negative one, which can be 100% of them, and that isn't added. The few drawn atoms leave the zero of the shifts with a hole unsure by about 0.04 eV, or 8% of a shift of 0.5 eV. In five defects' cells, a cutoff of 600 eV or four k-points moved r²SCAN's shifts by at most 0.01 eV, or 2% of their mean size. Between gases, such shifts were within about 5% of those of PySCF with all electrons, though each metal had only two or three gases. No larger cell was tried, and no second code has repeated a film.", "lab_check": "Against hydroxyls' measured O 1s shifts in eight crystalline hydroxides and oxyhydroxides, r²SCAN's were 14% (0.16 eV) off on average, mostly too small, which passes our bar of 25%. LAK's and HSE06's were 12% off. In amorphous InGaZnO₄, ZnGa₂O₄ and ZnAl₂O₄, seven separations of O 1s from a metal's line, less the same in that metal's own oxide, were 92% (0.23 eV) off in r²SCAN, which misses that bar, though the sources themselves scatter by 0.1 to 0.3 eV. The shifts of metal–metal bonds in GaSe and InSe had the right sign and were 33% too small, but are too few for a test. No shift at a vacancy or a hydride was checked.", "series": "XPS shifts: added H atoms in amorphous In–Ga–Zn oxide (In:Ga:Zn = 2:1:2)", "cell": {"name": "cell 7, site 71", "atoms_with_no_defect": "In28 Ga14 Zn28 O91", "side_Å": 12.69, "film's_density_g/cm³": 6.03}, "charge": "−1", "hydrogen_is": "a hydroxyl", "atoms_within_4_Å_of_the_defect_or_described_below,_by_their_numbers_in_this_cell,_xyz_in_Å": "H 161: 0.00 0.00 0.00; O 77: -0.15 -0.14 0.95; O 78: 2.10 -0.88 -0.95; In 6: -2.12 -0.91 1.13; In 24: 0.74 1.57 1.92; O 81: -0.99 -0.39 -2.36; O 149: 0.18 2.77 0.32; O 153: -1.56 -2.29 -0.54; Zn 63: 2.26 -1.29 1.10; In 27: 0.70 -2.47 -1.40; O 94: 2.50 0.59 1.74; Zn 49: -1.12 1.46 -2.53; O 127: 0.89 2.01 -2.37; O 71: -3.38 0.24 -0.02; O 98: 1.47 -3.16 0.55; In 11: 2.48 0.55 -2.53; Ga 38: -2.19 -1.82 -2.22; O 133: -2.07 2.80 -1.46; O 151: -1.52 -2.62 2.26; Zn 47: 0.34 -3.11 2.25; Ga 30: 1.20 3.46 -1.23; O 147: -0.69 1.99 3.33", "about_this_form": ["In r²SCAN this form's highest filled level lies over the conduction edge or within 0.3 eV of it, so in a larger cell the band may take its electrons.", "Its H is bonded as at charge +1, and metals nearby trap the two further electrons. Except in Ga-rich films with no In, such forms nearly always lie over their site's form at +1 in HSE06, even with the Fermi level at the conduction edge."], "atoms": [{"line": "O 1s of atom 77", "is": "a hydroxyl's O", "neighbours_(and_how_many_O_each_metal_has)": "In at 2.12 Å (6 O), In at 2.17 Å (5 O); H at 0.970 Å", "from_the_defect_Å": 0.97, "in_the_perfect_film": "In at 2.06 Å (6 O), In at 2.08 Å (5 O), In at 2.10 Å (5 O)", "moved_from_there_Å": 0.19, "initial-state_shift_in_r²SCAN_eV": 0.65, "of_which_the_change_from_the_perfect_film_eV": 0.97, "shift_with_the_hole_eV": {"r²SCAN": 1.38, "LAK": 1.52, "HSE06": 1.38}}, {"line": "In 3d of atom 27", "is": "a metal with a share of the trapped electrons", "neighbours": "O at 2.17, 2.20 and 2.42 Å; nearest metal Ga at 3.08 Å", "from_the_defect_Å": 2.93, "in_the_perfect_film": "O at 2.03, 2.10, 2.11, 2.22 and 2.24 Å; nearest metal Zn at 2.85 Å", "moved_from_there_Å": 1.29, "s_electrons_gained_in_r²SCAN": 0.26, "initial-state_shift_in_r²SCAN_eV": 0.09, "of_which_the_change_from_the_perfect_film_eV": -0.07, "shift_with_the_hole_eV": {"r²SCAN": -0.69, "LAK": -0.7, "HSE06": -0.81}}], "other_atoms_within_4_Å": {"columns": "the atom (and its neighbours), its distance from the defect in Å, its initial-state shift in r²SCAN, and the change in that from the perfect film, in eV", "rows": ["O 78 (In3Zn) 2.47 -0.48 0.06", "In 6 (6 O) 2.57 -0.42 -0.06", "In 24 (5 O) 2.59 -0.09 0.12", "O 81 (GaZn2, was InGaZn2) 2.59 -0.25 -0.74", "O 149 (In2Ga2) 2.79 -0.14 -0.11", "O 153 (In3Ga) 2.82 -0.39 -0.44", "Zn 63 (5 O) 2.83 -0.47 -0.17", "O 94 (InZn3) 3.10 -0.25 0.03", "Zn 49 (4 O) 3.13 0.04 -0.25", "O 127 (InGaZn2) 3.23 0.71 -0.03", "O 71 (In2Ga) 3.39 -0.46 -0.30", "O 98 (InGaZn2) 3.52 -0.12 -0.19", "In 11 (6 O) 3.58 0.06 0.15", "Ga 38 (4 O) 3.61 -0.23 -0.31", "O 133 (InGaZn2) 3.77 0.41 -0.07", "O 151 (In2Zn2) 3.78 -0.40 -0.01", "Zn 47 (4 O) 3.85 -0.11 -0.08", "Ga 30 (5 O) 3.86 0.21 -0.04", "O 147 (In4) 3.94 0.19 0.03"]}, "initial-state_shifts_in_r²SCAN_of_the_cell's_90_O_other_than_a_hydroxyl's": {"mean_change_from_the_perfect_film_of_the_11_within_4_Å_eV": -0.16, "greatest_eV": {"here": 0.95, "at_the_same_sites_in_the_perfect_film": 0.9}, "number_over_+0.8_eV": {"here": 1, "at_the_same_sites_in_the_perfect_film": 1}}, "rough_addition_to_the_shifts_beside_the_defect_if_it_were_alone,_with_no_background_or_free_carriers,_as_a_point_charge_in_the_film's_calculated_static_permittivity_eV": -0.2, "mean_seconds_for_one_hole_on_16_vCPUs,_with_the_last_two_starting_from_r²SCAN's_orbitals": {"the start in PBEsol": 198, "r²SCAN": 322, "LAK": 476, "HSE06": 2383}, "run_times": ["r²SCAN ground state, with core levels and field gradients, in VASP, 2 runs (161 to 162 atoms): 629 to 686 s each on 16 vCPUs (AMD EPYC).", "single points with a core hole in r²SCAN, then LAK, then HSE06, in VASP, 2 runs (162 atoms): 3,068 to 3,692 s each on 16 vCPUs (Intel Xeon).", "LAK ground state, with core levels and field gradients, in VASP (162 atoms): 467 s on 16 vCPUs (Intel Xeon).", "HSE06 ground state, with core levels and field gradients, in VASP (162 atoms): 2,132 s on 16 vCPUs (Intel Xeon)."]}